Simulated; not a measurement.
{"formula": "PbS", "space_group": "Fm-3m", "property": "a dopant's or impurity's charge states, levels and formation energy", "of": {"defect": "interstitial Mo"}, "series": ["Guests between the atoms in PbS (Fm-3m)", "Mo between the atoms in different crystals"], "results": {"r²SCAN+rVV10": {"method": {"name": "r²SCAN+rVV10 supercell at one k-point, searched from several starting structures in PBEsol, corrected for its size, and set against HSE06's band edges, with the energies of the states that are stable or nearly so from a larger supercell of 128 atoms at four k-points", "program": "VASP 6.6.1 for the supercells and the alignment of the band edges, and our DFT code for the host's permittivities, gap in HSE06 and competing phases, with our own scripts for the search, the relaxations and the size correction", "known_error": "As it's run here, against 10 measured levels of interstitials (all in Si or Ge), this method was 0.08 eV off on average, or 7% of the gap (18% at worst), where guessing mid-gap is 27% off. Any that it didn't find in the gap (2) count as at its edge. That passed our mark. As it's run here, against 33 measured levels of 4d and 5d metals on a site (21 in Si or Ge), this method was 0.18 eV off on average, or 14% of the gap (35% at worst), and mostly too high, where guessing mid-gap is 26% off. Any that it didn't find in the gap (5) count as at its edge. That passed our mark. For impurities of all sorts it missed our pass mark in Ge, since it lacked over a fifth of the levels and it often mistook the change from one guest to another: 29 levels were 24% of the gap off on average, and mostly too high. The tests of the method as it's run here weren't blind: the calculation, and our rules for which values count, were refined after results on those cases had been seen, though nothing was fitted to them. Formation energies were checked only for 8 interstitial 3d metals in Si, and were 0.43 eV (16%) from measured ones on average, and mostly too low.", "formation_energies": "They are VASP's, all lowered by 0.04 eV, which is our DFT code's difference from it on single points at a charge of +4, each with its own elements. That is because VASP's PAW files here are lighter."}, "values": {"host_band_gap_in_HSE06_eV": 0.8, "stable_charges": [4, 3, 2, 1, 0], "further_charges_may_be_stable": true, "transition_levels": [{"charges": "+4/+3", "above_valence_band_eV": 0.46, "below_conduction_band_eV": 0.34}, {"charges": "+3/+2", "above_valence_band_eV": 0.62, "below_conduction_band_eV": 0.18}, {"charges": "+2/+1", "above_valence_band_eV": 0.67, "below_conduction_band_eV": 0.13}, {"charges": "+1/0", "above_valence_band_eV": null, "below_conduction_band_eV": null}], "formation_energy_with_fermi_level_at_valence_band_top_eV": {"+6": 1.97, "+5": 1.57, "+4": 1.36, "+3": 1.82, "+2": 2.44, "+1": 3.12, "0": null}, "formation_energy_with_fermi_level_in_mid_gap_eV": 2.97, "growth_for_these_energies": {"favours_the_defect": "most", "chemical_potentials_from_elements_at_0_K_eV": {"Mo": -0.3}, "in_equilibrium_with": ["elemental Pb", "solid MoS₂ from the Materials Project"]}, "unpaired_electrons": {"+4": 2, "+3": 3, "+2": 4, "+1": 5}, "capture_of_a_carrier": {"check_of_the_relaxation_energy": {"method": "r²SCAN+rVV10 in VASP, on its own structures, corrected for each cell's size", "in_the_first_supercell_at_one_k_point_eV": 0.34, "in_128_atoms_with_four_k_points_eV": 0.34}, "charge_before": 3, "captures": "hole", "zero_phonon_line_eV": 0.46, "relaxation_energy_eV": 0.34, "mean_phonon_energy_meV": 24, "huang_rhys_factor": 14.4, "classical_barrier_to_nonradiative_capture_eV": 0.01, "emission_peak_if_radiative_eV": null, "emission_width_at_300_K_eV": null}}, "bader_charges": {"method": "Bader's partition of r²SCAN+rVV10's density in our DFT code, on VASP's structures and spins, in units of e. They are usually much smaller than formal charges.", "by_the_cell's_charge": {"+4": {"guest": 1.32, "nearest_neighbours": [{"element": "S", "count": 4, "mean_charge": -0.93, "in_the_perfect_crystal": -1.06}]}, "+3": {"guest": 1.19, "nearest_neighbours": [{"element": "Pb", "count": 2, "mean_charge": 0.96, "in_the_perfect_crystal": 1.06}, {"element": "S", "count": 4, "mean_charge": -0.99, "in_the_perfect_crystal": -1.06}]}, "+2": {"guest": 1.06, "nearest_neighbours": [{"element": "Pb", "count": 1, "mean_charge": 0.92, "in_the_perfect_crystal": 1.06}, {"element": "S", "count": 4, "mean_charge": -1.02, "in_the_perfect_crystal": -1.06}]}, "+1": {"guest": 0.95, "nearest_neighbours": [{"element": "Pb", "count": 4, "mean_charge": 0.92, "in_the_perfect_crystal": 1.06}, {"element": "S", "count": 4, "mean_charge": -1.05, "in_the_perfect_crystal": -1.06}]}}}, "second_code": {"method": "Our DFT code repeated the stable states in r²SCAN+rVV10 as single points on VASP's structures and spins, with its own PAW files and its own energies of the elements. It then searched each for a lower electronic state, with the spin free and the atoms held. The structures, the band edges, any change in a larger supercell and any hydrogen-like estimate are taken from the first calculation, so those aren't checked.", "levels_above_valence_band": {"(+4/+3)": {"VASP_eV": 0.46, "dft_eV": 0.45, "difference_as_percent_of_the_gap": -0.9}, "(+3/+2)": {"VASP_eV": 0.62, "dft_eV": 0.62, "difference_as_percent_of_the_gap": 0.0}, "(+2/+1)": {"VASP_eV": 0.67, "dft_eV": 0.68, "difference_as_percent_of_the_gap": 0.5}}, "formation_energy_from_the_elements_in_mid_gap": {"VASP_eV": 2.71, "dft_eV": 2.66, "difference_as_percent": -1.5}, "search_by_charge": {"+4": "It found no state more than 0.05 eV lower.", "+3": "It found no state more than 0.05 eV lower.", "+2": "It found no state more than 0.05 eV lower.", "+1": "It found no state more than 0.05 eV lower."}}}, "HSE06": {"method": {"name": "HSE06 supercell at one k-point, with the atoms relaxed from where r²SCAN+rVV10 left them after a search in PBEsol, and corrected for its size, with r²SCAN+rVV10's changes of energy in a larger supercell of 128 atoms at four k-points", "program": "Our DFT code, after the semilocal runs in VASP 6.6.1, with our own scripts for the search, the relaxations and the size correction", "known_error": "As it's run here, against 9 measured levels of interstitials (all in Si or Ge), this method was 0.13 eV off on average, or 12% of the gap (28% at worst), where guessing mid-gap is 26% off. Any that it didn't find in the gap (2) count as at its edge. That missed our pass mark, since it lacked over a fifth of the levels. It gave no value for 1 more. As it's run here, against 33 measured levels of 4d and 5d metals on a site (21 in Si or Ge), this method was 0.12 eV off on average, or 10% of the gap (32% at worst), and mostly too high, where guessing mid-gap is 26% off. Any that it didn't find in the gap (6) count as at its edge. That passed our mark. For impurities of all sorts it missed our pass mark in Ge, since it lacked over a fifth of the levels and it often mistook the change from one guest to another: 30 levels were 24% of the gap off on average, and mostly too high. The tests of the method as it's run here weren't blind: the calculation, and our rules for which values count, were refined after results on those cases had been seen, though nothing was fitted to them."}, "values": {"host_band_gap_eV": 0.8, "stable_charges": [4, 3, 2, 1, 0], "further_charges_may_be_stable": true, "transition_levels": [{"charges": "+4/+3", "above_valence_band_eV": 0.33, "below_conduction_band_eV": 0.48}, {"charges": "+3/+2", "above_valence_band_eV": 0.67, "below_conduction_band_eV": 0.14}, {"charges": "+2/+1", "above_valence_band_eV": 0.73, "below_conduction_band_eV": 0.07}, {"charges": "+1/0", "above_valence_band_eV": null, "below_conduction_band_eV": null}], "capture_of_a_carrier": {"check_of_the_relaxation_energy": {"method": "r²SCAN+rVV10 in VASP, on its own structures, corrected for each cell's size", "in_the_first_supercell_at_one_k_point_eV": 0.32, "in_128_atoms_with_four_k_points_eV": 0.36}, "charge_before": 4, "captures": "electron", "zero_phonon_line_eV": 0.48, "relaxation_energy_eV": 0.47, "mean_phonon_energy_meV": 26, "huang_rhys_factor": 18.3, "classical_barrier_to_nonradiative_capture_eV": 0.0, "emission_peak_if_radiative_eV": null, "emission_width_at_300_K_eV": null}}}, "DD-RSH-CAM": {"method": {"name": "DD-RSH-CAM supercell at one k-point, with the atoms relaxed from where r²SCAN+rVV10 left them after a search in PBEsol, and corrected for its size, with r²SCAN+rVV10's changes of energy in a larger supercell of 128 atoms at four k-points", "program": "Our DFT code, after the semilocal runs in VASP 6.6.1, with our own scripts for the search, the relaxations and the size correction", "known_error": "As it's run here, against 9 measured levels of interstitials (all in Si or Ge), this method was 0.23 eV off on average, or 20% of the gap (54% at worst), and mostly too high, where guessing mid-gap is 26% off. Any that it didn't find in the gap (2) count as at its edge. That missed our pass mark, since it lacked over a fifth of the levels. It gave no value for 1 more. As it's run here, against 31 measured levels of 4d and 5d metals on a site (21 in Si or Ge), this method was 0.17 eV off on average, or 13% of the gap (32% at worst), and mostly too high, where guessing mid-gap is 25% off. Any that it didn't find in the gap (6) count as at its edge. That passed our mark. It gave no value for 2 more. For impurities of all sorts it missed our pass mark in Ge, since it lacked over a fifth of the levels and it often mistook the change from one guest to another: 30 levels were 23% of the gap off on average, and mostly too high. The tests of the method as it's run here weren't blind: the calculation, and our rules for which values count, were refined after results on those cases had been seen, though nothing was fitted to them."}, "values": {"host_band_gap_eV": 0.59, "stable_charges": [4, 3, 2, 1, 0], "further_charges_may_be_stable": true, "transition_levels": [{"charges": "+4/+3", "above_valence_band_eV": 0.22, "below_conduction_band_eV": 0.36}, {"charges": "+3/+2", "above_valence_band_eV": 0.49, "below_conduction_band_eV": 0.09}, {"charges": "+2/+1", "above_valence_band_eV": 0.58, "below_conduction_band_eV": 0.01}, {"charges": "+1/0", "above_valence_band_eV": null, "below_conduction_band_eV": null}], "capture_of_a_carrier": {"check_of_the_relaxation_energy": {"method": "r²SCAN+rVV10 in VASP, on its own structures, corrected for each cell's size", "in_the_first_supercell_at_one_k_point_eV": 0.32, "in_128_atoms_with_four_k_points_eV": 0.36}, "charge_before": 4, "captures": "electron", "zero_phonon_line_eV": 0.36, "relaxation_energy_eV": 0.42, "mean_phonon_energy_meV": 25, "huang_rhys_factor": 16.6, "classical_barrier_to_nonradiative_capture_eV": 0.0, "emission_peak_if_radiative_eV": null, "emission_width_at_300_K_eV": null}}}}, "agreement": "The functionals r²SCAN+rVV10, HSE06 and DD-RSH-CAM agree that this defect can turn positive (a donor level), and that it is stable at a charge of +4, +3, +2, +1 and 0. A level counts here however deep it is, and needn't dope the crystal. Further charges may be stable in each. Of the levels that can be compared, (+4/+3) differs most: r²SCAN+rVV10, HSE06 and DD-RSH-CAM put it 58%, 41% and 37% of the way up their gaps, and differ by 21% of the gap. Levels that aren't settled in r²SCAN+rVV10, HSE06 and DD-RSH-CAM are left out of this comparison, and may differ more. These results aren't independent: the hybrids start from r²SCAN+rVV10's structures and spins, or from each other's, and try no other charge, and r²SCAN+rVV10 takes HSE06's band edges.", "formation_energy_from_the_elements_in_mid_gap": {"about": "The guest comes from its element at 0 K, and any atom that it replaces returns to its own, so no compound limits their chemical potentials. The Fermi level is in the middle of HSE06's gap, and each method has its own lowest charge there. The elements have r²SCAN's structures and magnetic orders in each method, but for weak moments and moves worth under 0.05 eV, and any change that r²SCAN found in a larger supercell is added in each. Unless it's noted otherwise, the r²SCAN and rev-vdW-DF2 values are VASP's, shifted by our DFT code's difference from it on single points in r²SCAN. The HSE06 value comes from the same code and supercells as its levels, with no dispersion forces. The rev-vdW-DF2 value comes from single points in VASP on r²SCAN's structures and spins, at each charge within 0.5 eV of the lowest in r²SCAN. HSE06's and rev-vdW-DF2's formation energies haven't been checked against measurements. The charge in mid-gap is +4 in r²SCAN+rVV10, +3 in HSE06, +4 in rev-vdW-DF2. HSE06's value rests on elemental Mo, and a hybrid is poorly suited to a metal with partly filled d bands.", "r²SCAN+rVV10": {"program": "VASP, shifted towards our DFT code", "charge": 4, "energy_eV": 2.67}, "HSE06": {"program": "our DFT code", "charge": 3, "energy_eV": 2.44, "by_charge_with_fermi_level_at_valence_band_top_eV": {"+4": 0.91, "+3": 1.23, "+2": 1.9, "+1": 2.63}}, "rev-vdW-DF2": {"program": "VASP, shifted towards our DFT code", "charge": 4, "energy_eV": 3.12}, "agreement": {"on_the_sign": "they agree", "spread_eV": 0.68, "spread_as_percent_of_the_mean_size": 25}}, "explaining_quantities": {"about": "These are for the first supercell, and the charges that came out stable, except those whose energy is only an estimate. Each functional relaxes from the last one's structure, and stops once it's predicted to gain under 8 meV more (16 in r²SCAN, after its first step), so distances may be a few hundredths of an Å off its own minimum, or still the last one's. One k-point can split bonds that should be equal, by as much as 6% for a soft centre in a narrow gap, and so a splitting of that size doesn't show a real distortion. A guest's move off its site may be false too. Orbitals are Kohn–Sham ones at the supercell's one k-point, which misses the band edges, and count from that functional's own valence-band top with no correction for the cell's charge, so they aren't transition levels. The nearest atoms needn't all be bonded.", "host_band_edges_on_r²SCAN+rVV10's_structure_with_the_mean_potentials_aligned": {"r²SCAN+rVV10": {"valence_band_top_eV": 0.0, "conduction_band_bottom_eV": 0.6}, "HSE06": {"valence_band_top_eV": -0.15, "conduction_band_bottom_eV": 0.66}}, "host_static_permittivity_in_r²SCAN_principal_values": [217.1, 217.1, 217.1], "r²SCAN+rVV10": {"moments_and_shares": "within VASP's atomic spheres", "by_charge": {"+4": {"nearest_atoms_Å": {"S": [2.34, 2.35, 2.37, 2.38]}, "largest_move_of_a_host_atom_Å": 0.51, "the_cell's_moment_μB": 2, "moment_on_the_guest_μB": 1.49, "highest_filled_orbital": {"eV": -0.24, "percent_on_the_guest": 51}, "lowest_empty_orbital": {"eV": 0.43, "percent_on_the_guest": 51}}, "+3": {"nearest_atoms_Å": {"S": [2.39, 2.44, 2.46, 2.47], "Pb": [2.9, 2.9]}, "largest_move_of_a_host_atom_Å": 0.47, "the_cell's_moment_μB": 3, "moment_on_the_guest_μB": 2.06, "highest_filled_orbital": {"eV": 0.05, "percent_on_the_guest": 50}, "lowest_empty_orbital": {"eV": 0.62, "percent_on_the_guest": 42}}, "+2": {"nearest_atoms_Å": {"S": [2.42, 2.48, 2.52, 2.54], "Pb": [2.85, 2.96, 2.99]}, "largest_move_of_a_host_atom_Å": 0.45, "the_cell's_moment_μB": 4, "moment_on_the_guest_μB": 2.51, "highest_filled_orbital": {"eV": 0.26, "percent_on_the_guest": 47}, "lowest_empty_orbital": {"eV": 0.76, "percent_on_the_guest": 15}}, "+1": {"nearest_atoms_Å": {"S": [2.48, 2.48, 2.56, 2.61], "Pb": [2.89, 2.95, 3.02, 3.02]}, "largest_move_of_a_host_atom_Å": 0.5, "the_cell's_moment_μB": 5, "moment_on_the_guest_μB": 2.87, "highest_filled_orbital": {"eV": 0.35, "percent_on_the_guest": 35}, "lowest_empty_orbital": {"eV": 0.81, "percent_on_the_guest": 8}}}}, "HSE06": {"moments_and_shares": "Hirshfeld's and Voronoi's, in our DFT code", "by_charge": {"+4": {"nearest_atoms_Å": {"S": [2.33, 2.34, 2.35, 2.37], "Pb": [2.91]}, "largest_move_of_a_host_atom_Å": 0.5, "the_cell's_moment_μB": 2, "moment_on_the_guest_μB": 1.45, "highest_filled_orbital": {"eV": -0.47, "percent_on_the_guest": 26}, "lowest_empty_orbital": {"eV": 0.79, "percent_on_the_guest": 30}}, "+3": {"nearest_atoms_Å": {"S": [2.42, 2.43, 2.46, 2.47], "Pb": [2.86, 2.87]}, "largest_move_of_a_host_atom_Å": 0.48, "the_cell's_moment_μB": 3, "moment_on_the_guest_μB": 2.12, "highest_filled_orbital": {"eV": -0.21, "percent_on_the_guest": 33}, "lowest_empty_orbital": {"eV": 1.0, "percent_on_the_guest": 17}}, "+2": {"nearest_atoms_Å": {"S": [2.47, 2.5, 2.5, 2.52], "Pb": [2.82, 3.0, 3.02, 3.08]}, "largest_move_of_a_host_atom_Å": 0.47, "the_cell's_moment_μB": 4, "moment_on_the_guest_μB": 2.6, "highest_filled_orbital": {"eV": 0.11, "percent_on_the_guest": 32}, "lowest_empty_orbital": {"eV": 1.04, "percent_on_the_guest": 5}}, "+1": {"nearest_atoms_Å": {"S": [2.48, 2.48, 2.56, 2.6], "Pb": [2.89, 2.94, 3.01, 3.01]}, "largest_move_of_a_host_atom_Å": 0.49, "the_cell's_moment_μB": 5, "moment_on_the_guest_μB": 2.9, "highest_filled_orbital": {"eV": 0.37, "percent_on_the_guest": 21}, "lowest_empty_orbital": {"eV": 1.07, "percent_on_the_guest": 4}}}}, "DD-RSH-CAM": {"moments_and_shares": "Hirshfeld's and Voronoi's, in our DFT code", "by_charge": {"+4": {"nearest_atoms_Å": {"S": [2.33, 2.34, 2.36, 2.37]}, "largest_move_of_a_host_atom_Å": 0.5, "the_cell's_moment_μB": 2, "moment_on_the_guest_μB": 1.5, "highest_filled_orbital": {"eV": -0.55, "percent_on_the_guest": 2}, "lowest_empty_orbital": {"eV": 0.64, "percent_on_the_guest": 28}}, "+3": {"nearest_atoms_Å": {"S": [2.43, 2.43, 2.47, 2.48], "Pb": [2.86, 2.88]}, "largest_move_of_a_host_atom_Å": 0.48, "the_cell's_moment_μB": 3, "moment_on_the_guest_μB": 2.18, "highest_filled_orbital": {"eV": -0.38, "percent_on_the_guest": 26}, "lowest_empty_orbital": {"eV": 0.81, "percent_on_the_guest": 15}}, "+2": {"nearest_atoms_Å": {"S": [2.46, 2.48, 2.5, 2.52], "Pb": [2.83, 2.98, 3.0, 3.07]}, "largest_move_of_a_host_atom_Å": 0.45, "the_cell's_moment_μB": 4, "moment_on_the_guest_μB": 2.61, "highest_filled_orbital": {"eV": 0.0, "percent_on_the_guest": 30}, "lowest_empty_orbital": {"eV": 0.86, "percent_on_the_guest": 4}}, "+1": {"nearest_atoms_Å": {"S": [2.47, 2.48, 2.56, 2.59], "Pb": [2.89, 2.94, 3.02, 3.02]}, "largest_move_of_a_host_atom_Å": 0.49, "the_cell's_moment_μB": 5, "moment_on_the_guest_μB": 2.9, "highest_filled_orbital": {"eV": 0.25, "percent_on_the_guest": 18}, "lowest_empty_orbital": {"eV": 0.87, "percent_on_the_guest": 3}}}}}, "structure": {"host": {"relaxed_in": "r²SCAN+rVV10", "relaxed_by": "our DFT code", "cell": {"a": 5.942}, "sites": [["Pb", "4a", 0, 0, 0], ["S", "4b", 0.5, 0.5, 0.5]], "starting_structure": "a measured one from the Crystallography Open Database"}, "defect_in_r²SCAN+rVV10": {"supercell_vectors_Å": [[8.913, 0.0, -8.913], [0.0, 8.913, -8.913], [8.913, 8.913, 0.0]], "the_16_nearest_atoms_from_the_guest_by_charge_Å": {"+4": [["S", -1.48, -1.09, -1.45], ["S", 1.48, -1.03, 1.52], ["S", 1.3, 1.54, -1.24], ["S", -1.26, 1.53, 1.33], ["Pb", 1.75, -1.6, -1.71], ["Pb", -1.74, -1.59, 1.78], ["Pb", -1.78, 1.98, -1.72], ["Pb", 1.76, 1.99, 1.81], ["Pb", -1.54, -4.27, -1.5], ["S", 1.49, -4.32, -1.43], ["Pb", 1.53, -4.26, 1.57], ["S", -1.46, -4.33, 1.52], ["S", 1.51, -1.31, -4.39], ["S", 4.44, -1.31, -1.46], ["S", -4.43, -1.3, 1.54], ["S", -1.49, -1.31, 4.48]], "+3": [["S", 1.49, 1.49, -1.13], ["S", -1.58, -1.55, -1.02], ["S", 1.24, -1.33, 1.65], ["S", -1.43, 1.15, 1.65], ["Pb", -1.85, 1.65, -1.5], ["Pb", 1.66, -1.85, -1.49], ["Pb", 1.64, 1.62, 2.03], ["Pb", -1.77, -1.8, 1.96], ["Pb", 1.41, 1.41, -4.21], ["S", -1.58, 1.41, -4.21], ["S", 1.43, -1.59, -4.21], ["Pb", -1.61, -1.62, -4.2], ["Pb", 4.39, 1.41, -1.25], ["Pb", 1.39, 4.41, -1.23], ["S", -1.58, 4.37, -1.22], ["S", 4.37, -1.59, -1.23]], "+2": [["S", -1.26, 1.59, 1.32], ["S", 1.55, 1.2, -1.51], ["S", -1.15, -1.46, -1.7], ["S", 1.72, -1.43, 1.2], ["Pb", -1.55, -1.81, 1.57], ["Pb", -1.57, 1.62, -1.92], ["Pb", 1.94, 1.63, 1.58], ["Pb", 1.86, -1.78, -1.83], ["Pb", -4.26, 1.43, 1.34], ["Pb", -1.31, 1.43, 4.29], ["S", -4.23, -1.58, 1.35], ["S", -1.31, -1.59, 4.26], ["Pb", -1.29, 4.44, 1.31], ["S", -1.28, -4.47, 1.34], ["Pb", -4.26, -1.6, -1.68], ["S", -4.36, 1.39, -1.65]], "+1": [["S", 1.58, 1.28, -1.43], ["S", -1.42, 1.3, 1.57], ["S", -1.4, -1.61, -1.42], ["S", 1.51, -1.52, 1.49], ["Pb", -1.72, 1.55, -1.73], ["Pb", 1.79, 1.54, 1.77], ["Pb", -1.61, -1.86, 1.75], ["Pb", 1.75, -1.86, -1.62], ["Pb", 1.54, 4.27, -1.45], ["Pb", -1.44, 4.27, 1.53], ["S", -1.41, 4.36, -1.41], ["Pb", -4.4, 1.32, 1.56], ["Pb", 1.56, 1.32, -4.41], ["S", -4.49, 1.3, -1.38], ["S", -1.37, 1.3, -4.5], ["Pb", -4.39, -1.68, -1.44]]}}}, "notes": {"on all the methods": ["Charges from +6 to 0 were calculated, in a supercell of 54 atoms whose images lie 12.6 Å apart. There, at one mean-value k-point, away from Γ, VASP relaxed 73 defect structures with PBEsol, and then, with r²SCAN+rVV10, the best at each charge that the defect held. A relaxation stops, often at its first step in the second functional, once it is predicted to gain under 4 meV more in the first or 8 meV in the second (16 after its first step), and that gain is counted. One that runs out of steps may have up to 50 meV left. The size correction (after Kumagai and Oba) uses a static permittivity of over 200. Of the structures in PBEsol, 44 began from random places, at charges of +6, +5, +4, +3, +2, +1 and 0, and one of these came to no usable end. Where PBEsol left other forms near the best there, the lowest few were relaxed in r²SCAN+rVV10 too. Last, two in PBEsol began from the best structure of a nearby charge. That stage, with its finds carried to nearby charges, lowered the first supercell's own state by 0.36 eV at 0.", "Only its likeliest places and some random ones were calculated, so a lower one may have been missed.", "A guest that takes a host atom's site, and leaves that atom between the others, can count as this defect too, but the search often misses such forms. The values aren't compared with those of the two as separate defects, which may cost less.", "Only the nearest neighbours are listed, so longer bonds may be left out.", "Every value leaves out spin–orbit coupling, which in r²SCAN+rVV10 narrows the host's gap by 0.48 eV (82%).", "The host was relaxed with its symmetry kept. On a coarser k-mesh that both codes took, VASP's gap with the supercell's PAW files differs from our DFT code's in HSE06 by +0.011 eV (+1.4%), and in DD-RSH-CAM by +0.051 eV (+8.7%). The conduction-band bottom is set by our DFT code's gap, so depths below it from VASP's cells would change by as much against VASP's own.", "DD-RSH-CAM's share of exact exchange comes from the electronic permittivity in r²SCAN, and wasn't made self-consistent. Fitted to the screening in the random-phase approximation on r²SCAN's bands, its inverse range is 1.22 Å⁻¹.", "Spin–orbit coupling closes the host's gap in r²SCAN, or nearly does, and may invert its bands, so that gap's change may understate how far the edges move.", "The search can still miss a lower structure. In 91 settled defects of a random sample, twelve further random starting structures at each charge that they held lowered the least energy at some Fermi level by over 0.1 eV in 11, in r²SCAN's first supercell. The median of those falls was 0.4 eV (17% of the gap), and the largest 1.9 eV. Counting unstable charges too, 27 of 424 states fell by over 0.1 eV. This record's values include no such further random structures.", "At a charge of 0, the stage with random starts replaced the search's earlier state, for a gain of under 0.5 eV. That earlier state didn't go on to any larger supercell or hybrid, where it could be the lower. ", "To scale any error here, 0.1 eV is 12% of this crystal's gap in HSE06. The tests and other runs of ours that the methods' notes cite mostly used earlier builds of the programs."], "on r²SCAN+rVV10": ["Aligned by the mean electrostatic potential, HSE06's valence-band top lies 0.15 eV below r²SCAN+rVV10's, and its conduction-band bottom 0.06 eV above r²SCAN+rVV10's, whose gap is 0.60 eV with the supercell's settings. Unless it is said below, a deep level stays put while those edges move, so its depth changes by that edge's shift.", "With r²SCAN+rVV10, VASP also relaxed the states that are stable or nearly so in a larger supercell, of 128 atoms whose images lie 16.8 Å apart, and corrected them likewise. That changed their energies by +0.08 eV at +5, −0.07 eV at +4, +0.01 eV at +3, +0.06 eV at +2, +0.04 eV at +1 and +0.16 eV at 0. In that cell they and the perfect crystal were last relaxed with four k-points in place of one, which by itself changed their energies by up to 0.04 eV. The results include those changes, while the structures and the relaxation that follows a capture are the first cell's. Any other charge takes the change of the nearest one that was repeated. Counting from the valence-band top, the first cell alone gave (+4/+3) at 0.39 eV; (+3/+2) at 0.57 eV; (+2/+1) at 0.70 eV; (+1/0) not settled.", "The level (+1/0) isn't given: a further electron may well be held like the one before it, but this method can't show how deeply. It isn't known whether the defect can turn negative.", "At a charge of +4, with two unpaired electrons and 87% of the atoms' spin on one Mo, it has 4 S at 2.34 to 2.38 Å. At a charge of +3, with three unpaired electrons and 85% of the atoms' spin on one Mo, it has 4 S at 2.39 to 2.47 Å and 2 Pb at 2.90 Å. At a charge of +2, with four unpaired electrons and 80% of the atoms' spin on one Mo, it has 4 S at 2.42 to 2.54 Å and 1 Pb at 2.85 Å. At a charge of +1, with five unpaired electrons and 75% of the atoms' spin on one Mo, it has 4 S at 2.48 to 2.61 Å and 4 Pb at 2.89 to 3.02 Å.", "From its element at 0 K, whatever else that would form, it costs 0.30 eV less.", "At a charge of +3 the defect can capture a hole from the valence-band top, which frees 0.46 eV. The atoms then move, by 5.0 amu^½ Å in mass-weighted distance, and give 0.34 eV to phonons, so the emission peaks at 0.12 eV. Of that relaxation, 0.07 eV is the correction for the cell's size, mostly for the ions' polarisation beyond it. The motion and its forces are only those within the cell. By the forces that set off that motion, the phonons' mean energy is 24 meV, and so the Huang–Rhys factor is 14. That makes the band 0.21 eV wide at half its height in the cold, and 0.32 eV at 300 K. The two states' parabolas cross 0.01 eV up, which is the classical barrier to capture without light. Any error in HSE06's gap passes into these energies. Stiff modes rule the phonons' mean energy, so the Huang–Rhys factor is a lower bound. This isn't the light of a transition within Mo's own d or f shells, which wasn't calculated. By these energies so much of what the capture frees goes to phonons that it would hardly give light, so its peak and width are only for information. In our tests of an earlier version of this method in GaN, emission peaks were 0.15 to 0.9 eV too low, or 4 to 26% of its gap.", "Where Mo has a partly filled d or f shell, its levels are less sure, since r²SCAN misplaces such a shell.", "These further numbers aren't settled. By r²SCAN+rVV10's own states, at +6, +5, +4, +3, +2, +1 and 0, (+1/0) lies 0.16 eV inside the conduction band.", "These numbers aren't settled, and are only for information. With the Fermi level at the valence-band top, the formation energy came out at 3.92 eV or less at a charge of 0. A bound isn't a run's energy, but that of the next charge with a weakly bound carrier added.", "The size correction reaches 1.7 eV in the first supercell, so the energy at a charge of +6 is less sure. The charges +3 and +2 are stable by 0.08 eV at most, which is within this method's error, so they may not all be stable.", "The chemical potentials rest on energies at 0 K in r²SCAN+rVV10, by our DFT code, of the elements, the host and any competing phases, each relaxed within its symmetry and searched for lower magnetic states in small cells. Those phases were picked from lists of known and predicted crystals by earlier calculations and learned potentials' estimates, so one may have been missed. Unmeasured cells that seem to be only the host with a little of the guest weren't counted."], "on HSE06": ["Our DFT code then relaxed the perfect cell and 13 of the defect's structures in HSE06, on the same lattice but without dispersion forces. The perfect cell's atoms hardly moved. The valence-band top is the perfect cell's highest level, moved by HSE06's step from its k-point to the true top, and the gap of 0.8 eV is HSE06's by our DFT code.", "At each structure's end our DFT code searched for a lower electronic state, with the net spin free. The atoms were held in that search, so it can miss a state that is lower only once they have moved. For the states that count it found none more than 0.03 eV lower.", "With r²SCAN+rVV10, VASP also relaxed the states that are stable or nearly so in a larger supercell, of 128 atoms whose images lie 16.8 Å apart, and corrected them likewise. That changed their energies by +0.08 eV at +5, −0.07 eV at +4, +0.01 eV at +3, +0.06 eV at +2, +0.04 eV at +1 and +0.16 eV at 0. In that cell they and the perfect crystal were last relaxed with four k-points in place of one, which by itself changed their energies by up to 0.04 eV. HSE06 wasn't run in that cell, and its energies at those charges are given the same changes. Any other charge takes the change of the nearest one that was repeated.", "As the Fermi level rises through the gap, the defect's charge goes from +4 to +3, then +2, then +1, then 0. (+4/+3) lies 0.33 eV above the valence-band top and 0.48 eV below the conduction-band bottom. (+3/+2) lies 0.67 eV above the valence-band top and 0.14 eV below the conduction-band bottom. (+2/+1) lies 0.73 eV above the valence-band top and 0.07 eV below the conduction-band bottom. (+1/0) isn't settled: at a charge of 0, a further electron may well be held like the one before it, but this method can't show by how much. It isn't known whether the defect can turn negative.", "Counting from the valence-band top, the study from r²SCAN+rVV10's energies, in the same gap, has (+4/+3) at 0.46 eV; (+3/+2) at 0.62 eV; (+2/+1) at 0.67 eV; (+1/0) not settled.", "At a charge of +4, with two unpaired electrons and 70% of the atoms' spin on one Mo, it has 4 S at 2.33 to 2.37 Å. At a charge of +3, with three unpaired electrons and 69% of the atoms' spin on one Mo, it has 4 S at 2.42 to 2.47 Å and 2 Pb at 2.87 Å. At a charge of +2, with four unpaired electrons and 64% of the atoms' spin on one Mo, it has 4 S at 2.47 to 2.52 Å and 3 Pb at 2.82 to 3.02 Å. At a charge of +1, with five unpaired electrons and 58% of the atoms' spin on one Mo, it has 4 S at 2.48 to 2.60 Å and 4 Pb at 2.89 to 3.01 Å.", "The defect's own relaxation in HSE06 gained 0.08 eV at +6, 0.04 eV at +5, 0.02 eV at +4, 0.06 eV at +3, 0.04 eV at +2, 0.01 eV at +1 and 0.02 eV at 0.", "At a charge of +4 the defect can capture an electron from the conduction-band bottom, which frees 0.48 eV. The atoms then move, by 3.8 amu^½ Å in mass-weighted distance, and give 0.47 eV to phonons, so the emission peaks at 0.00 eV. Of that relaxation, 0.18 eV is the correction for the cell's size, mostly for the ions' polarisation beyond it. The motion and its forces are only those within the cell. By the forces that set off that motion, the phonons' mean energy is 26 meV, and so the Huang–Rhys factor is 18. That makes the band 0.26 eV wide at half its height in the cold, and 0.38 eV at 300 K. The two states' parabolas cross 0.00 eV up, which is the classical barrier to capture without light. Any error in HSE06's gap passes into these energies. The two charges' structures weren't found in matching places and orientations, and copies that are alike in the crystal can differ in energy in this supercell at its one k-point. So the final state was relaxed again from its copy nearest the initial structure, and ended 0.10 eV lower. The forces lead towards that copy, so the relaxation and distance above are to it. Stiff modes rule the phonons' mean energy, so the Huang–Rhys factor is a lower bound. This isn't the light of a transition within Mo's own d or f shells, which wasn't calculated. By these energies so much of what the capture frees goes to phonons that it would hardly give light, so its peak and width are only for information. This hybrid's light, as it's calculated here, wasn't checked against measurement.", "Where Mo has a partly filled d or f shell, its levels are less sure, since its starting structures and spins come from semilocal functionals, and a hybrid too can misplace such a shell.", "These further numbers aren't settled. By HSE06's own states, at +6, +5, +4, +3, +2, +1 and 0, (+1/0) lies 0.20 eV inside the conduction band.", "The charge +2 is stable by only 0.03 eV, which is within this method's error, so it may not be stable at all."], "on DD-RSH-CAM": ["Our DFT code then relaxed the perfect cell and 13 of the defect's structures in DD-RSH-CAM, on the same lattice but without dispersion forces. The perfect cell's atoms hardly moved. The valence-band top is the perfect cell's highest level, moved by DD-RSH-CAM's step from its k-point to the true top, and the gap of 0.6 eV is DD-RSH-CAM's by our DFT code. DD-RSH-CAM's share of exact exchange falls from 100% at short range to 7% at long range, which is the inverse of the crystal's electronic permittivity, and is half way between at 0.4 Å.", "At each structure's end our DFT code searched for a lower electronic state, with the net spin free. The atoms were held in that search, so it can miss a state that is lower only once they have moved. For the states that count it found none more than 0.03 eV lower.", "With r²SCAN+rVV10, VASP also relaxed the states that are stable or nearly so in a larger supercell, of 128 atoms whose images lie 16.8 Å apart, and corrected them likewise. That changed their energies by +0.08 eV at +5, −0.07 eV at +4, +0.01 eV at +3, +0.06 eV at +2, +0.04 eV at +1 and +0.16 eV at 0. In that cell they and the perfect crystal were last relaxed with four k-points in place of one, which by itself changed their energies by up to 0.04 eV. DD-RSH-CAM wasn't run in that cell, and its energies at those charges are given the same changes. Any other charge takes the change of the nearest one that was repeated.", "As the Fermi level rises through the gap, the defect's charge goes from +4 to +3, then +2, then +1, then 0. (+4/+3) lies 0.22 eV above the valence-band top and 0.36 eV below the conduction-band bottom. (+3/+2) lies 0.49 eV above the valence-band top and 0.09 eV below the conduction-band bottom. (+2/+1) lies 0.58 eV above the valence-band top and 0.01 eV below the conduction-band bottom. (+1/0) isn't settled: at a charge of 0, a further electron may well be held like the one before it, but this method can't show by how much. It isn't known whether the defect can turn negative.", "Counting from the valence-band top, the study from r²SCAN+rVV10's energies, in HSE06's gap of 0.8 eV, has (+4/+3) at 0.46 eV; (+3/+2) at 0.62 eV; (+2/+1) at 0.67 eV; (+1/0) not settled. That puts (+4/+3) 0.34 eV, (+3/+2) 0.18 eV and (+2/+1) 0.13 eV below HSE06's conduction-band bottom.", "At a charge of +4, with two unpaired electrons and 73% of the atoms' spin on one Mo, it has 4 S at 2.33 to 2.37 Å. At a charge of +3, with three unpaired electrons and 71% of the atoms' spin on one Mo, it has 4 S at 2.43 to 2.48 Å and 2 Pb at 2.87 Å. At a charge of +2, with four unpaired electrons and 65% of the atoms' spin on one Mo, it has 4 S at 2.46 to 2.52 Å and 2 Pb at 2.83 to 2.98 Å. At a charge of +1, with five unpaired electrons and 58% of the atoms' spin on one Mo, it has 4 S at 2.47 to 2.59 Å and 4 Pb at 2.89 to 3.02 Å.", "The defect's own relaxation in DD-RSH-CAM gained 0.04 eV at +6, 0.03 eV at +5, 0.01 eV at +4, 0.05 eV at +3, 0.03 eV at +2, 0.01 eV at +1 and 0.02 eV at 0.", "At a charge of +4 the defect can capture an electron from the conduction-band bottom, which frees 0.36 eV. The atoms then move, by 3.7 amu^½ Å in mass-weighted distance, and give 0.42 eV to phonons, which is more than that, so it gives off no light. Of that relaxation, 0.15 eV is the correction for the cell's size, mostly for the ions' polarisation beyond it. The motion and its forces are only those within the cell. By the forces that set off that motion, the phonons' mean energy is 25 meV, and so the Huang–Rhys factor is 17. The two states' parabolas cross 0.00 eV up, which is the classical barrier to capture without light. Any error in DD-RSH-CAM's gap passes into these energies. The two charges' structures weren't found in matching places and orientations, and copies that are alike in the crystal can differ in energy in this supercell at its one k-point. So the final state was relaxed again from its copy nearest the initial structure, and ended 0.11 eV lower. The forces lead towards that copy, so the relaxation and distance above are to it. Stiff modes rule the phonons' mean energy, so the Huang–Rhys factor is a lower bound. This isn't the light of a transition within Mo's own d or f shells, which wasn't calculated. This hybrid's light, as it's calculated here, wasn't checked against measurement.", "Where Mo has a partly filled d or f shell, its levels are less sure, since its starting structures and spins come from semilocal functionals, and a hybrid too can misplace such a shell. That near the valence-band top, and at so high a charge, (+4/+3) may not lie in the gap at all, given the error of the correction for the cell's size.", "These further numbers aren't settled. By DD-RSH-CAM's own states, at +6, +5, +4, +3, +2, +1 and 0, (+1/0) lies 0.29 eV inside the conduction band.", "The charge +2 is stable by only 0.04 eV, which is within this method's error, so it may not be stable at all."]}, "run_times": ["HSE06 single point, with a search for lower states, in our DFT code, 2 runs (54 to 55 atoms): 236 to 271 s each on 8 vCPUs (AMD EPYC, Intel Xeon).", "HSE06 relaxation, with a search for lower states, in our DFT code, 15 runs (54 to 55 atoms): 85 to 3,985 s each on 8 vCPUs (AMD EPYC, Intel Xeon).", "HSE06 band edges of the host in our DFT code (2 atoms): 5 s on 16 vCPUs (AMD EPYC).", "DD-RSH-CAM single point, with a search for lower states, in our DFT code, 2 runs (54 to 55 atoms): 211 to 283 s each on 8 vCPUs (AMD EPYC).", "DD-RSH-CAM relaxation, with a search for lower states, in our DFT code, 15 runs (54 to 55 atoms): 161 to 3,813 s each on 8 vCPUs (AMD EPYC, Intel Xeon).", "DD-RSH-CAM band edges of the host in our DFT code (2 atoms): 6 s on 16 vCPUs (AMD EPYC).", "HSE06 single point of a reference in our DFT code (1 atoms): 11 s on 8 vCPUs (AMD EPYC).", "r²SCAN+rVV10 single point, with a search for lower states, in our DFT code, 5 runs (54 to 55 atoms): 80 to 206 s each on 8 vCPUs (AMD EPYC, Intel Xeon).", "r²SCAN+rVV10 single point of a reference in our DFT code (1 atoms): 4 s on 8 vCPUs (AMD EPYC)."]}